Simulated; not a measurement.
{"formula": "Ca3In12Sn", "space_group": "P4/mmm", "property": "optical response and colour of a metal", "method": {"name": "r²SCAN", "program": "dft", "known_error": "In our tests on 21 metals, its reflectance near 633 nm missed the measured one by 4 percentage points in the median, but by 19 to 28 in copper, TiN and AuAl₂, and in an earlier test by 38 in VN."}, "notes": ["The spectrum is that of independent particles, without local fields or spin–orbit coupling. The free electrons' damping isn't calculated, but taken as 0.1 eV. The transitions between bands are smeared by 0.1 eV, and their lifetimes, which would smooth peaks and dips, are left out.", "A reflectance is a flat surface's at normal incidence, and the colour is that of its mirror reflection in daylight. They and ε are means over polarisations. The film is free-standing and has that mean ε, and the sunlight is AM1.5G. The sphere is far smaller than the wavelength, and a value for a range is a mean over photon energy.", "The lowest plasmon is taken as the first energy at which ε₁ rises through zero with an ε₂ under 2, or under 5 if that zero is sharp. The strongest peak of energy loss can lie far higher. Over 8 eV ε₁ often grazes zero, so the plasmon can be many eV wide, and another zero could have counted. Its energy hasn't been tested against measurement.", "The remaining notes are on the crystal's structure and ground state.", "r²SCAN puts grey tin, the reference for Sn, about 0.1 eV per atom too far below white tin, the metal (against the real difference in Mehl et al., arXiv:2010.07168). So a metal's formation energy can be about 0.1 eV too high for each Sn atom, as our fit to measured intermetallics also finds, with a wide scatter. That changes its energy above the hull only where elemental Sn is a competing phase."], "structure": {"cell": {"a": 4.694, "c": 18.904}, "sites": [["Ca", "1a", 0, 0, 0], ["Ca", "2g", 0, 0, 0.2491], ["In", "1c", 0.5, 0.5, 0], ["In", "1d", 0.5, 0.5, 0.5], ["In", "2h", 0.5, 0.5, 0.244], ["In", "4i", 0, 0.5, 0.1243], ["In", "4i", 0, 0.5, 0.3748], ["Sn", "1b", 0, 0, 0.5]], "relaxed_in": "r²SCAN", "starting_structure": "a calculated one from the Alexandria database"}, "values": {"unscreened_plasma_energy_of_free_electrons_eV": 5.44, "least_unscreened_plasma_energy_over_polarisations_eV": 4.28, "polarisation_of_plasmon_and_onset": "across c", "lowest_plasmon_eV": 11.49, "interband_onset_eV": null, "reflectance_percent": {"450 nm": 82, "550 nm": 84, "633 nm": 86, "650 nm": 86}, "permittivity_at_633_nm": {"ε1": -31, "ε2": 15}, "interband_ε2": {"0.5 eV": 191, "0.75 eV": 121, "1 eV": 80, "1.25 eV": 51, "1.5 eV": 33, "2 eV": 14, "3 eV": 6.4, "5 eV": 3.2}, "plasmonic_quality_−ε1/ε2_at_633_nm": 2.0, "colour_CIELAB": {"L*": 94, "a*": 0, "b*": 2, "C*": 2}, "sunlight_absorbed_by_an_opaque_piece_percent": 15, "daylight_through_a_10_nm_film_percent": 20, "width_of_hyperbolic_range_eV": 0.0, "absorption_of_a_small_sphere_in_water_um2_per_um3": {"400 to 700 nm": 8.0, "700 to 1350 nm": 1.4}, "mean_interband_ε2_from_800_to_2500_nm": 87}, "ground_state": {"method": "r²SCAN", "program": "dft", "energy_above_hull_meV_per_atom": 58, "magnetic_order": "none"}, "notes_on_the_results": {"notes": ["The free electrons' plasma energy is 5.44 eV (5.9 across c and 4.3 along c). The plasmon is given for light polarised across c, where the crystal conducts best. With the transitions between bands, the lowest plasmon lies at 11.49 eV, where that polarisation's ε₁ rises through zero and ε₂, with the free electrons' part, is 0.12.", "For light polarised across c, the ε₂ of the transitions between bands is already over 1 at 0.3 eV, the lowest energy that is looked at, so no onset is given. A clear window, in which it stays under 1 just above the plasmon, is looked for only where the plasmon lies under 5 eV.", "At 633 nm, depending on the polarisation, it reflects 85% across c and 88% along c, a contrast of 2 points by the unrounded values.", "The absorption of a small sphere of it in water has no strong, clear peak between 0.5 and 5 eV, but rises to 147 μm² per μm³ by 5 eV. The sphere's plasmon needs ε₁ near −3.5 and a small ε₂."]}, "run_times": {"this_property": ["r²SCAN single point with independent-particle optics (16 atoms, 243 k-points, 233 bands, k·p interpolation between the k-points): 61 s on 16 vCPUs (AMD EPYC)."]}}